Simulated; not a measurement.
{"reaction": "[Ce(SO₄)(H₂O)₇]²⁺ + e⁻ ⇌ [Ce(SO₄)(H₂O)₇]⁺", "what": "Reduction of Ce(IV) with 1 × sulfate, at a net charge of +2, to Ce(III), with no proton", "ligand": {"name": "sulfate", "as_a_neutral_molecule": "H₂SO₄", "SMILES_without_its_movable_protons,_and_with_its_donors_numbered": "[O-:1]S([O-:2])(=[O:3])=[O:4]"}, "about": "An equilibrium in water at 25 °C and infinite dilution, of the sort that decides what wet etches, cleans and polishes dissolve and keep in solution. A complex here has one central atom, and is given in its lowest form found, with whatever number of bound waters that has. Ions and ligands are crossed to fill series, so many of these species would really precipitate, polymerise or react further, or form too slowly to be seen, and none of that is considered.", "series": ["Reduction of M(IV) with 1 × sulfate, at a net charge of +2, to M(III), with no proton", "Reduction of Ce(IV) with 1 × L, at a net charge of +2, to Ce(III), with no proton", "Reduction of Ce(IV) with n × sulfate, at a net charge of +4 − 2n, to Ce(III), with no proton", "Reduction of Ce(IV) with 1 × sulfate, at a net charge of q, to Ce(III), with no proton"], "method": {"solvent": "There are two models of the water, both inside a continuum. The fuller one gives each solute 12 explicit outer waters, beyond any that are bound to its centre. The other has no outer waters. The continuum has no hydrogen bonds, and hydrates small or highly charged ions too weakly, so without outer waters a reaction that neutralises charge is often too favourable by many powers of ten.", "structures": "The learned potential OrbMol-v2, with a cheap continuum and corrections from DFT, searched the number of bound waters, the donors, the protons' places, the shape and the conformation. The lowest forms were then relaxed in B3LYP-D4 by PySCF, in C-PCM water with SMD's radii, with def2-SVP on H to F, def2-TZVP on heavier atoms (less the main groups' f functions), and diffuse functions on N, chalcogens and halogens. They were ranked by their free energy in ωB97M-V, the main method, less 8 kJ/mol for each bound water, which is our estimate of its gain from outer waters. The lowest was given outer waters, as were any close second and any likely form with one or two more bound waters, which may last only among outer ones. The lowest of those was then taken, by that method and the potential's vibrations, or by DFT's own where those were in doubt. It's used in every method. The model with no outer waters uses the form from which that cluster was begun, which needn't be its own lowest. Except under its clusters, a species is described below as it is with no outer waters.", "outer_waters": "The learned potential searched about 250 arrangements of the outer waters on that form, and B3LYP-D4 relaxed the whole of the likeliest cluster in which the solute keeps its protons and ligands. Its vibrations are from one-sided differences of DFT's forces, less the potential's estimate of their anharmonic error. A solute X has the chemical potential of X(H₂O)₁₂, less that of (H₂O)₁₂ at a twelfth of the liquid's concentration. One minimum so stands for the liquid's many arrangements. Bound waters may come off as it relaxes, which leaves more than 12 outer ones, and those further ones are subtracted at water's own chemical potential. The solute's conformation isn't searched again among the waters, so it may keep an inner hydrogen bond that they would really open. A free ligand, or an ion with only water's ligands, usually has the mean of two or three independent searches. Any CCSD(T) value with outer waters is ωB97M-V's, plus what CCSD(T) changes in the reaction without them, in which each proton is for this counted as H₃O⁺ less H₂O. There is none if a species has another form among the waters.", "free_energies": "All methods share the terms for nuclear motion: a rigid rotor with B3LYP-D4's unscaled harmonic vibrations, from differences of its forces, with Grimme's free-rotor entropy for modes under about 100 cm⁻¹. Small imaginary wavenumbers, which waters' nearly free turns often give, count as real. The terms include the spin's multiplicity and the symmetry number, which for a complex and its clusters is that of its donors on the nearest ideal polyhedron, halved if it's chiral and its ligand isn't. A linear complex has the whole molecule's, if that is larger. Other forms, conformers and orbital degeneracy aren't counted. Solutes are at 1 mol/L, and water is the pure liquid.", "stand_ins": "So it searched again, with a closed-shell element standing in for the centre, for the forms and outer waters of [Ce(SO₄)(H₂O)₇]²⁺, and for the forms and outer waters of [Ce(SO₄)(H₂O)₇]⁺. DFT relaxed both results with the real element, and the second was taken if it was clearly lower or a new form.", "energies": "Final energies are single points by PySCF, in the def2-TZVPD basis with density fitting, in SMD's continuum of water at 25 °C, with SMD18's radii for Br and I and at least 2 Å for each metal. Elements past Kr have def2's scalar-relativistic core potentials, and there is no other relativity, no spin–orbit coupling and no counterpoise correction. The second continuum is C-PCM, with 1.2 times the van der Waals radii (1.32 Å for H, and at least 2.4 Å for metals) and no surface tensions. The values in a vacuum are on the same structures. There most ions with two or more negative charges don't bind their last electrons, which only the basis holds in. Ce has def2-TZVP, with no diffuse functions. Open shells are unrestricted. Several fillings of the centre's open shell were tried where its levels lie close. ", "water": "With outer waters, a water molecule's chemical potential is the step from (H₂O)₁₂ to (H₂O)₁₃, by the means of about 16 searches of each. Without them, it's that of one molecule in the continuum, at 55.34 mol/L.", "protons": "With outer waters, the proton's chemical potential is calculated, as the step from (H₂O)₁₂ to H⁺(H₂O)₁₂. Without them it isn't calculated: its hydration free energy is −1112.5 kJ/mol, which Tissandier and colleagues derived from measurements (as given by Kelly, Cramer and Truhlar, J. Phys. Chem. B 111, 408).", "electrons": "The electron is at the standard hydrogen electrode, with H₂ gas at 1 bar calculated in the same method.", "properties": "Charges, spins and Wiberg's bond orders are of ωB97M-V's orbitals in SMD, in intrinsic atomic orbitals that are built on the free atoms' Hartree–Fock orbitals. The frontier levels are that calculation's too, where the lowest empty one is often a diffuse state, and the dipole is about the centre of mass.", "tests": "Of 464 species that were searched again with twice the starts, 13 came out over 14 kJ/mol lower with outer waters, which is 2.5 powers of ten in a constant, and 13 as much higher. The largest fall was 25 kJ/mol. Of 925 searches of outer waters on ions that had several, 1 ended over 25 kJ/mol above their middle one, or the lower of two. Such a stray is left out, but wouldn't be noticed in a complex with a ligand, which nearly always has only one. In 189 reactions with no outer waters, ωB97M-V/def2-QZVPPD was 2.9 kJ/mol from the main method on average (4.2% of their free energies' mean size). In 189 reactions with no outer waters, ωB97M-V by Psi4 was 0.9 kJ/mol from the main method on average (1.3% of their free energies' mean size).", "runs": "The runs below include those on rival forms, whose warnings needn't apply to the forms that are used."}, "results": [{"model": "with 12 outer waters", "equation": "[Ce(SO₄)(H₂O)₇]²⁺ + e⁻ ⇌ [Ce(SO₄)(H₂O)₇]⁺", "known_error": "Against 76 potentials that were measured, or follow from measured constants, ωB97M-V's values with 12 outer waters were 0.20 V off on average (34% of their mean size), with a mean error of +0.12. The other methods' average misses were: PBE0-D3(BJ) 0.19, r²SCAN-D4 0.31, CCSD(T) 0.08 (on 12). Between like-charged cases that differ only in the ion or the ligand, the 104 changes were off by 35% of their measured mean size, and 96% of the 83 of 0.2 V or more had the right sign. Within one oxidation state, the 46 changes were off by 14% of their measured mean size, and 100% of the 35 of 0.2 V or more had the right sign. The check of ωB97M-V, whose marks were 0.3 V, 50% and 85%, was passed. For the 13 with this case's charges, the mean error was +0.08, with a standard deviation of 0.17. For the 3 with this ion, the mean error was +0.38. Too few have this ligand to give an error for those.", "scatter": "Independent searches of one solute's outer waters scatter by about 6 kJ/mol, which here is a standard deviation of about 0.08 in the value.", "standard potential against the hydrogen electrode, in V": {"ωB97M-V": 2.02, "PBE0-D3(BJ)": 2.11, "r²SCAN-D4": 1.0}, "agreement": "The 3 methods agree in sign, and span 1.11, or 55% of ωB97M-V's value. They share the structures and the model of the water, whose errors aren't in that spread."}, {"model": "with no outer waters", "equation": "[Ce(SO₄)(H₂O)₇]²⁺ + e⁻ ⇌ [Ce(SO₄)(H₂O)₇]⁺", "known_error": "Against 76 potentials that were measured, or follow from measured constants, ωB97M-V's values with no outer waters were 0.47 V off on average (83% of their mean size), with a mean error of +0.43. The other methods' average misses were: PBE0-D3(BJ) 0.36, r²SCAN-D4 0.27, LC-ωPBE-D3(BJ) 0.44, CCSD(T) 0.29 (on 12). Between like-charged cases that differ only in the ion or the ligand, the 104 changes were off by 29% of their measured mean size, and 99% of the 83 of 0.2 V or more had the right sign. Within one oxidation state, the 46 changes were off by 18% of their measured mean size, and 100% of the 35 of 0.2 V or more had the right sign. The check of ωB97M-V, whose marks were 0.3 V, 50% and 85%, was missed. For the 13 with this case's charges, the mean error was +0.54, with a standard deviation of 0.17. For the 3 with this ion, the mean error was +0.79. Too few have this ligand to give an error for those.", "standard potential against the hydrogen electrode, in V": {"ωB97M-V": 2.3, "PBE0-D3(BJ)": 2.19, "r²SCAN-D4": 1.11, "LC-ωPBE-D3(BJ)": 2.65}, "agreement": "The 4 methods agree in sign, and span 1.54, or 67% of ωB97M-V's value. They share the structures and the model of the water, whose errors aren't in that spread.", "in_another_continuum": {"ωB97M-V in C-PCM": 2.48}}], "free_energy's_parts_kJ_per_mol, with H₂ as the reductant": {"ωB97M-V energy in a vacuum": 469.6, "ωB97M-V SMD solvation": 458.1, "the protons' cited hydration": -1112.5, "B3LYP-D4 nuclear motion, with spin and symmetry": -36.7, "total with no outer waters": -221.4, "ωB97M-V change to the model with outer waters": 26.2, "total with 12 outer waters": -195.3}, "species": [{"species": "[Ce(SO₄)(H₂O)₇]²⁺", "spin": "singlet", "coordination_number": 9, "shape": "tricapped trigonal prismatic", "bonds_to_the_centre": [{"donor": "sulfuryl O of SO₄", "B3LYP-D4_lengths_Å": [2.323, 2.353], "ωB97M-V_bond_orders": [0.7, 0.65]}, {"donor": "H₂O", "B3LYP-D4_lengths_Å": [2.462, 2.463, 2.463, 2.476, 2.488, 2.497, 2.499], "ωB97M-V_bond_orders": [0.42, 0.42, 0.42, 0.41, 0.41, 0.39, 0.39]}], "ωB97M-V_charges_e": {"Ce": 1.45, "SO₄": -1.1, "H₂O, on average": 0.24}, "most_positive_proton": {"on": "O", "ωB97M-V_charge_e": 0.441, "B3LYP-D4_bond_length_Å": 0.972}, "ωB97M-V_levels_eV": {"highest filled": -10.841, "lowest empty": -2.971}, "ωB97M-V_dipole_D": 32.45, "ωB97M-V_SMD_solvation_energy_kJ_per_mol": -1174.5, "B3LYP-D4_zero_point_energy_kJ_per_mol": 494.8, "symmetry_number": 0.5, "searched": {"relaxations by the learned potential": 880, "constitutions ranked by DFT": 81, "forms that DFT began to relax": 23}, "other_forms": [{"form": "[Ce(SO₄)(H₂O)₇]²⁺", "spin": "singlet", "shape": "square antiprismatic", "donors": {"sulfuryl O of SO₄": 1, "H₂O": 7}, "free_energy_above_it_with_no_outer_waters_kJ_per_mol": {"ωB97M-V": 3.5, "PBE0-D3(BJ)": -6.5, "r²SCAN-D4": 1.2, "LC-ωPBE-D3(BJ)": -2.9}}, {"form": "[Ce(SO₄)(H₂O)₆]²⁺", "spin": "singlet", "shape": "dodecahedral", "donors": {"sulfuryl O of SO₄": 2, "H₂O": 6}, "free_energy_above_it_with_no_outer_waters_kJ_per_mol": {"ωB97M-V": 8.6, "PBE0-D3(BJ)": 1.6, "r²SCAN-D4": 11.0, "LC-ωPBE-D3(BJ)": 0.1}}], "B3LYP-D4_harmonic_wavenumbers_cm⁻¹": "39 62 73 84 95 108 109 114 124 132 136 142 146 157 173 181 185 191 203 214 218 222 227 236 251 251 257 267 272 292 307 312 337 359 378 392 396 432 473 490 507 521 527 547 553 588 592 624 657 703 876 917 1124 1236 1541 1553 1557 1560 1570 1580 1602 3619 3733 3734 3736 3737 3739 3743 3792 3817 3817 3818 3819 3821 3826", "B3LYP-D4_atoms_Å": "Ce 0.000 0.000 0.000; O 1.385 -0.479 1.840; S 2.749 -0.498 1.156; O 2.311 -0.016 -0.232; O 3.669 0.429 1.769; O 3.227 -1.870 1.062; O -1.293 -0.311 2.073; O -2.091 -1.318 -0.369; O 0.547 -2.427 0.056; O 0.428 2.084 1.267; O 0.694 1.862 -1.512; O 0.078 -0.749 -2.343; O -1.959 1.442 -0.388; H -1.827 2.360 -0.677; H 0.189 2.053 2.209; H 0.301 -2.968 -0.711; H 0.096 2.090 -2.243; H -0.246 -1.632 -2.586; H -2.163 -1.771 -1.225; H -0.838 -0.062 2.895; H -2.260 -1.997 0.306; H 1.466 -2.670 0.288; H 1.579 1.772 -1.904; H -2.671 1.074 -0.937; H -2.163 0.122 2.101; H -0.214 -0.146 -3.047; H 0.030 2.895 0.910", "forms_compared_with_outer_waters": {"about": "Each is from its own search, and as DFT left it. Their free energies are by ωB97M-V and B3LYP-D4's vibrations, since the learned potential's were in doubt here.", "forms": [{"form": "[Ce(SO₄)(H₂O)₇]²⁺", "spin": "singlet", "shape": "tricapped trigonal prismatic", "donors": {"sulfuryl O of SO₄": 2, "H₂O": 7}, "free_energy_kJ_per_mol": 0}, {"form": "[Ce(SO₄)(H₂O)₇]²⁺", "spin": "singlet", "shape": "square antiprismatic", "donors": {"sulfuryl O of SO₄": 1, "H₂O": 7}, "free_energy_kJ_per_mol": 5}]}, "its_clusters_with_outer_waters": [{"hydrogen_bonds_given_to_the_outer_waters": 12, "hydrogen_bonds_taken_from_them": 5, "ωB97M-V_charge_on_them_e": 0.68, "B3LYP-D4_bonds_to_the_centre_Å": {"sulfuryl O of SO₄": [2.396, 2.397], "H₂O": [2.384, 2.435, 2.457, 2.475, 2.484, 2.499, 2.546]}, "ωB97M-V_chemical_potential_less_that_with_no_outer_waters_kJ_per_mol": -36.8}], "the_first_cluster's_B3LYP-D4_atoms_Å": "Ce 0.000 0.000 0.000; O 1.716 -0.034 1.673; S 2.961 -0.227 0.812; O 2.324 -0.129 -0.571; O 3.926 0.829 1.024; O 3.481 -1.574 1.019; O -0.996 0.448 2.232; O -1.953 -1.317 0.368; O 0.734 -2.376 0.548; O 0.672 2.298 0.551; O 0.246 1.458 -1.985; O -0.228 -1.273 -2.063; O -2.061 1.289 -0.577; H -1.868 2.255 -0.667; H 0.679 2.473 1.524; H 0.507 -3.029 -0.166; H -0.349 1.262 -2.725; H -0.296 -2.257 -1.958; H -2.618 -1.593 -0.317; H -0.555 1.211 2.696; H -1.861 -2.075 1.006; H 1.684 -2.490 0.744; H 1.165 1.515 -2.366; H -2.742 1.212 0.136; H -1.948 0.690 2.126; H -1.037 -0.968 -2.542; H 0.070 2.966 0.148; O 2.056 1.443 5.068; H 1.795 1.592 5.989; H 1.896 0.478 4.900; O -2.613 -4.531 -0.390; H -3.094 -3.774 -0.785; H -2.421 -4.249 0.525; O 1.617 -1.131 4.263; H 1.671 -0.841 3.329; H 0.670 -1.362 4.377; O -0.219 -3.888 -1.442; H -1.087 -4.245 -1.109; H 0.223 -4.598 -1.929; O -3.606 1.062 1.658; H -4.250 0.341 1.744; H -4.042 1.849 2.023; O 0.386 2.505 3.250; H 1.012 2.179 3.955; H -0.080 3.267 3.624; O -1.159 -1.593 4.123; H -1.175 -0.830 3.499; H -1.778 -1.367 4.833; O -2.566 -0.160 -2.916; H -2.792 0.323 -3.725; H -2.518 0.505 -2.192; O -1.248 3.894 -0.620; H -1.723 4.556 -0.092; H -1.046 4.329 -1.463; O -1.487 -3.373 2.050; H -0.557 -3.312 1.756; H -1.494 -2.878 2.903; O -3.742 -2.146 -1.470; H -3.470 -1.490 -2.156; H -4.656 -1.920 -1.237; O 2.815 1.522 -2.724; H 2.954 0.861 -2.014; H 3.029 1.059 -3.549"}, {"species": "[Ce(SO₄)(H₂O)₇]⁺", "spin": "doublet", "spins_tried": ["doublet"], "ωB97M-V_⟨S²⟩": 0.75, "coordination_number": 8, "shape": "dodecahedral", "bonds_to_the_centre": [{"donor": "sulfuryl O of SO₄", "B3LYP-D4_lengths_Å": [2.397], "ωB97M-V_bond_orders": [0.51]}, {"donor": "H₂O", "B3LYP-D4_lengths_Å": [2.569, 2.57, 2.575, 2.578, 2.584, 2.594, 2.635], "ωB97M-V_bond_orders": [0.31, 0.32, 0.31, 0.3, 0.31, 0.29, 0.27]}], "ωB97M-V_charges_e": {"Ce": 1.5, "SO₄": -1.52, "H₂O, on average": 0.15}, "ωB97M-V_spin_on_the_centre": 1.01, "most_positive_proton": {"on": "O", "ωB97M-V_charge_e": 0.43, "B3LYP-D4_bond_length_Å": 0.97}, "ωB97M-V_levels_eV": {"highest filled": -9.058, "lowest empty": 0.279}, "ωB97M-V_dipole_D": 36.98, "ωB97M-V_SMD_solvation_energy_kJ_per_mol": -716.4, "B3LYP-D4_zero_point_energy_kJ_per_mol": 482.9, "symmetry_number": 1, "searched": {"relaxations by the learned potential": 1320, "constitutions ranked by DFT": 118, "forms that DFT began to relax": 27}, "other_forms": [{"form": "[Ce(SO₄)(H₂O)₈]⁺", "spin": "doublet", "shape": "tricapped trigonal prismatic", "donors": {"sulfuryl O of SO₄": 1, "H₂O": 8}, "free_energy_above_it_with_no_outer_waters_kJ_per_mol": {"ωB97M-V": 2.8, "PBE0-D3(BJ)": 9.4, "r²SCAN-D4": 1.3, "LC-ωPBE-D3(BJ)": 10.4}}, {"form": "[Ce(SO₄)(H₂O)₇]⁺", "spin": "doublet", "shape": "capped square antiprismatic", "donors": {"sulfuryl O of SO₄": 2, "H₂O": 7}, "free_energy_above_it_with_no_outer_waters_kJ_per_mol": {"ωB97M-V": 0.4, "PBE0-D3(BJ)": 8.7, "r²SCAN-D4": 2.2, "LC-ωPBE-D3(BJ)": 5.3}}], "B3LYP-D4_harmonic_wavenumbers_cm⁻¹": "78i 29 48 55 57 62 72 80 93 97 107 114 116 121 128 131 139 141 144 166 193 211 219 225 228 235 247 251 254 264 272 284 290 293 306 330 372 380 407 416 427 444 486 488 525 579 580 608 842 870 927 987 1052 1136 1562 1563 1568 1568 1577 1585 1594 3248 3271 3752 3757 3758 3759 3761 3809 3812 3832 3836 3839 3840 3840", "B3LYP-D4_atoms_Å": "Ce 0.000 0.000 0.000; O 0.720 -1.968 -1.165; S 0.629 -3.471 -0.972; O 1.329 -3.795 0.300; O 1.254 -4.144 -2.113; O -0.812 -3.822 -0.861; O 2.140 1.019 0.989; O -1.909 -1.687 0.339; O -1.799 0.374 -1.804; O 0.926 -1.600 1.806; O -0.434 2.599 -0.025; O 1.204 0.972 -2.082; O -1.185 0.679 2.187; H -1.802 1.222 -2.275; H -1.629 -2.552 -0.065; H 0.339 -1.781 2.556; H -1.015 0.143 2.978; H 1.659 0.294 -2.607; H 2.260 1.982 0.972; H 0.236 3.128 0.438; H 1.109 -2.480 1.382; H 1.879 1.645 -1.897; H -0.476 2.973 -0.919; H -2.719 0.218 -1.538; H -2.111 -1.879 1.267; H -1.064 1.600 2.467; H 2.387 0.738 1.885", "forms_compared_with_outer_waters": {"about": "Each is from its own search, and as DFT left it. Their free energies are by ωB97M-V and the learned potential's vibrations, and are unsure by about 10 kJ/mol. ", "forms": [{"form": "[Ce(SO₄)(H₂O)₇]⁺", "spin": "doublet", "shape": "dodecahedral", "donors": {"sulfuryl O of SO₄": 1, "H₂O": 7}, "free_energy_kJ_per_mol": 0}, {"form": "[Ce(SO₄)(H₂O)₈]⁺", "spin": "doublet", "shape": "capped square antiprismatic", "donors": {"sulfuryl O of SO₄": 1, "H₂O": 8}, "free_energy_kJ_per_mol": 3}]}, "its_clusters_with_outer_waters": [{"hydrogen_bonds_given_to_the_outer_waters": 12, "hydrogen_bonds_taken_from_them": 8, "ωB97M-V_charge_on_them_e": 0.34, "B3LYP-D4_bonds_to_the_centre_Å": {"sulfuryl O of SO₄": [2.518], "H₂O": [2.539, 2.548, 2.56, 2.583, 2.588, 2.611, 2.624]}, "ωB97M-V_chemical_potential_less_that_with_no_outer_waters_kJ_per_mol": -17.7}], "the_first_cluster's_B3LYP-D4_atoms_Å": "Ce 0.000 0.000 0.000; O 0.497 -2.370 -0.689; S 0.181 -3.740 -0.131; O 0.732 -3.826 1.238; O 0.727 -4.766 -1.017; O -1.320 -3.841 -0.071; O 2.251 1.211 0.404; O -1.913 -1.367 0.959; O -2.094 0.139 -1.505; O 1.081 -1.256 2.018; O -0.366 2.444 -0.671; O 0.891 0.201 -2.460; O -0.842 1.229 2.067; H -1.920 0.693 -2.294; H -1.870 -2.283 0.602; H 0.578 -1.069 2.847; H -0.746 0.727 2.909; H 0.705 -0.640 -2.946; H 2.131 2.173 0.590; H 0.338 3.074 -0.410; H 1.000 -2.230 1.856; H 1.870 0.340 -2.460; H -0.542 2.561 -1.627; H -2.319 -0.770 -1.828; H -2.123 -1.483 1.912; H -0.670 2.183 2.262; H 2.804 0.832 1.133; O 3.516 0.710 -1.992; H 3.190 0.979 -1.100; H 3.876 1.517 -2.388; O -0.968 1.952 -3.318; H -0.171 1.372 -3.261; H -0.988 2.325 -4.211; O 1.567 3.834 0.706; H 0.890 4.023 1.401; H 2.060 4.654 0.557; O -2.549 -2.182 3.535; H -2.502 -3.120 3.211; H -3.463 -2.038 3.823; O 3.583 -0.215 2.287; H 3.693 0.171 3.168; H 2.728 -0.712 2.324; O -2.280 -4.644 2.421; H -1.962 -4.431 1.513; H -3.113 -5.121 2.291; O -3.313 1.577 0.703; H -3.053 1.126 -0.126; H -2.568 1.371 1.306; O -2.819 4.282 0.921; H -2.614 4.671 0.057; H -3.039 3.336 0.732; O -2.449 -2.463 -2.283; H -3.315 -2.815 -2.538; H -2.140 -3.028 -1.539; O 0.189 -2.252 -3.439; H -0.786 -2.283 -3.383; H 0.445 -2.479 -2.518; O -0.494 -0.542 4.116; H -0.240 -0.451 5.046; H -1.254 -1.173 4.080; O -0.558 3.924 2.379; H -1.387 4.156 1.880; H -0.639 4.337 3.252"}], "run_times": ["a search by a learned potential (OrbMol-v2, with a cheap continuum), with single points by B3LYP-D4 in C-PCM water in PySCF, 2 runs (27 to 30 atoms): 660 to 702 s each on 16 vCPUs (AMD EPYC).", "relaxation of the likeliest forms by B3LYP-D4 in C-PCM water, in PySCF, 9 runs (21 to 30 atoms): 233 to 5,219 s each on 16 vCPUs (AMD EPYC, Intel Xeon).", "a search by a learned potential (OrbMol-v2, with a cheap continuum), with single points and forces by B3LYP-D4 in C-PCM water in PySCF, 4 runs (30 to 33 atoms): 1,096 to 1,802 s each on 16 vCPUs (AMD EPYC).", "a search by a learned potential (OrbMol-v2, with a cheap continuum and a closed-shell stand-in for the centre), with single points and forces by B3LYP-D4 in C-PCM water in PySCF, 3 runs (30 atoms): 1,492 to 2,379 s each on 16 vCPUs (AMD EPYC, Intel Xeon).", "a search by a learned potential (OrbMol-v2, with a cheap continuum), with single points by B3LYP-D4 in C-PCM water in PySCF (3 atoms): 18 s on 8 vCPUs (AMD EPYC).", "relaxation of the likeliest forms by B3LYP-D4 in C-PCM water, in PySCF (3 atoms): 17 s on 4 vCPUs (AMD EPYC).", "vibrations by B3LYP-D4 in C-PCM water, in PySCF, 2 runs (2 to 3 atoms): 5 to 7 s each on 4 vCPUs (AMD EPYC).", "def2-TZVPD single points in PySCF, in four functionals in SMD water, and in ωB97M-V also in C-PCM and a vacuum, 4 runs (2 to 21 atoms): 5 to 1,613 s each on 4 vCPUs (AMD EPYC).", "def2-TZVPD single points in PySCF, in four functionals in SMD water, and in ωB97M-V also in C-PCM and a vacuum, 19 runs (24 to 30 atoms): 890 to 1,770 s each on 8 vCPUs (AMD EPYC, Intel Xeon).", "vibrations by B3LYP-D4 in C-PCM water, in PySCF, 6 runs (27 to 30 atoms): 857 to 1,377 s each on 32 vCPUs (AMD EPYC, Intel Xeon).", "vibrations by B3LYP-D4 in C-PCM water, in PySCF (24 atoms): 1,737 s on 16 vCPUs (Intel Xeon).", "a search of outer waters by a learned potential (OrbMol-v2, with a cheap continuum), 4 runs (63 to 66 atoms): 1,000 to 1,946 s each on 32 vCPUs (AMD EPYC, Intel Xeon).", "relaxation with outer waters by B3LYP-D4 in C-PCM water, in PySCF, 8 runs (63 to 66 atoms): 1,363 to 4,895 s each on 32 vCPUs (AMD EPYC, Intel Xeon).", "a search of outer waters by a learned potential (OrbMol-v2, with a cheap continuum), with a closed-shell stand-in for the centre, 4 runs (63 to 66 atoms): 1,389 to 2,314 s each on 32 vCPUs (AMD EPYC, Intel Xeon).", "def2-TZVPD single points in PySCF, in three functionals in SMD water, 3 runs (63 atoms): 1,696 to 2,292 s each on 32 vCPUs (AMD EPYC, Intel Xeon).", "vibrations with outer waters by B3LYP-D4 in C-PCM water, in PySCF, 15 runs (63 atoms): 2,705 to 8,098 s each on 32 vCPUs (AMD EPYC, Intel Xeon).", "a search by a learned potential (OrbMol-v2, with a cheap continuum and a closed-shell stand-in for the centre), with single points by B3LYP-D4 in C-PCM water in PySCF (30 atoms): 1,291 s on 16 vCPUs (AMD EPYC).", "def2-TZVPD single points in PySCF, in three functionals in SMD water (66 atoms): 2,439 s on 60 vCPUs (Intel Xeon).", "relaxation by B3LYP-D4 in C-PCM water, in PySCF (2 atoms): 17 s on 4 vCPUs (AMD EPYC)."]}